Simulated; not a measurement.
{"title": "A matched pair for the selective deposition of Ru: Ru(tmm)(CO)₃, with SiMe₂(NMe₂)₂ as the inhibitor, on oxidised Mo and on SiOCH", "precursor": "Ru(tmm)(CO)₃ [tricarbonyl(trimethylenemethane)ruthenium]", "inhibitor": "SiMe₂(NMe₂)₂ [bis(dimethylamino)dimethylsilane]", "co-reactant": "H₂ [hydrogen]", "series": ["Selective deposition: Ru(tmm)(CO)₃ [tricarbonyl(trimethylenemethane)ruthenium], after SiMe₂(NMe₂)₂ [bis(dimethylamino)dimethylsilane], on two surfaces. The first is each member in turn, and the second is methylated amorphous SiO₂ (a model of SiOCH), with 2.8 Si–CH₃ and 1.4 OH per nm²"], "method": "Plane-wave PAW DFT, on periodic slabs. Learned potentials quenched any glass and proposed the poses and paths, and r²SCAN+rVV10 refined the lowest, so it gives the structures, bond lengths and charges. The other functionals' energies are single points on those structures, with hybrids only where the slab has a gap. A lower pose or path may exist, and only a few sorts of first reaction were searched. On a layer those were up to three sorts at what is left of the surface, and one attack on the inhibitor.", "known_errors": "Such calculations failed our test of whether they predict a measured selectivity. A kinetic rule, which we fixed beforehand, turned their energies into a call of growth on one surface, on the other, or with no selectivity. It was right for 22 of 50 published cases (44%), where always saying “no selectivity” is right for 25. Of the 25 selective cases it got 6 and had 3 backwards, and it called 9 of the other 25 selective. Where all the functionals agreed it was right for 19 of 38. On 24 further cases it got 11, as does that same guess. This tests the slabs, the energies and that rule together, and says nothing of any one energy's accuracy. The simpler comparisons of rates that are given here weren't tested themselves, and neither they nor the methods' agreement should be read as a forecast of whether or where a film grows. Each surface is one small, ideal patch, which is taken to stay as it is. A rate is that of the most reactive site that was found, however scarce, so a face with few such sites can seem as reactive as one with many. Steps, grain boundaries, dirt, later reactions, the precursor's decomposition in the gas and the growth of nuclei are left out, so a ratio of first steps' rates isn't a film's selectivity. This method's transition states missed our check against measurements: r²SCAN+rVV10 put 18 of 19, mostly of small molecules on silicon and metals, lower against the gas than experiments do, and was off by 0.38 eV on average (76% of their mean size, or 3.7 decades in a rate at 250 °C), and rev-vdW-DF2 by 0.30 eV (59%). A second check judged r²SCAN+rVV10's mean errors by pass marks that we fixed beforehand. Its measurements are mostly of small molecules, and its desorptions mostly of weakly bound ones, near 200 K. The 55 free-energy barriers to desorption from metals were 22% off, mostly too high, which passes, but is no better than guessing one value for all (rev-vdW-DF2 was 30% off, mostly too low, and misses). Without Au and Ag r²SCAN+rVV10's error is 32%, which would miss. The 31 on bare oxides and graphite were 18% off, which passes (rev-vdW-DF2 was 29% off, and misses). The 20 prefactors of desorption were 1.5 decades off, mostly too high, which only just passes, but is no better than guessing one value for all. The 16 free-energy barriers to a first reaction on metals were 26% off, mostly too low, which misses (rev-vdW-DF2 was 26% off, mostly too low, and misses). The 14 free-energy barriers to a layer's decomposition on metals were 51% off, mostly too high, which misses, and is no better than guessing one value for all (rev-vdW-DF2 was 50% off, and misses). The worst was four times too high, in a perfect layer that left its fragments no free site, and 3 more layers gave no value. The 10 chances that a precursor reacts at a collision were 4.2 decades off, too high in 8, which misses, and is no better than guessing one value for all (rev-vdW-DF2 was 4.0 decades off, too high in 8, and misses). About half of those references are our estimates from the dose that saturates a face, whereas the calculation is for its best site. The 12 chances that H₂ or CH₄ reacts at a collision with a metal were 1.6 decades off, too high in 12, which passes (rev-vdW-DF2 was 1.0 decades off, too high in 10, and passes). The 43 full layers' densities were 27% off, which misses. On metals the outcome was right for 42 of 43 molecules that react on heating, and 18 of 27 that leave whole, which misses. Another 5 of its slowest cases hadn't ended. No rate was checked for a precursor of Mo, Ru or Hf, on a native oxide, or for any precursor on a layer. The SiOCH slab may not be in its lowest form. ", "definitions": "Energies are electronic ones, in eV, with no zero-point term. A binding energy, a top and a reaction energy count from the surface and the molecule apart, and are negative where they lie lower. A reaction's top is its highest saddle, or what stands in for one, and its products may lie higher still. Its barrier is that top above the whole molecule's bound state, as it's given. No barrier was searched between that state and the gas or a path's start, so the desorption barrier is taken as the binding's size. A reaction's values are those of the site where its path was followed, and its product may lie lower at another. A table of the fastest reaction's rates takes each method's own fastest at each temperature. But on a layer each reaction's way in from the gas was followed too, and gives the top where it's the harder step. A layer's loss counts from the intact layer, with any co-reactant apart. It's that of one of the better-held molecules, so a weaker one may go sooner, and the last ones later. A method that has no value for it is given r²SCAN+rVV10's in the fates. Those and the uptakes are a freshly dosed layer's, before any co-reactant. A star marks what is bound to the surface, and ·H a molecule or ligand that has taken up a hydrogen.", "rates": {"about": "Rates are by transition-state theory, from each named method's energies on r²SCAN+rVV10's structures, with a value for each temperature. The spread is the range of the methods' logarithms. rev-vdW-DF2 and optB88-vdW are close kin, so their agreement shows little. Gases are ideal, with their translation, rigid rotation, symmetry number and spin. Calculated vibrations are r²SCAN+rVV10's harmonic ones, of the whole molecule and of the surface's light atoms that it engages. A small imaginary one counts as real, and any under 50 cm⁻¹ is raised to that. Estimated vibrations come from a rule of ours, which turns a gas's rigid motions into soft vibrations and is fitted to calculated ones, so their prefactors are only typical ones. On 919 calculated states, most of them outside that fit, it misses the free energy's thermal part by 12% on average (about 13-fold in a rate at 280 °C), and by far more with bulky ligands, so it's shifted to match a like calculated state where there is one. For a bulky precursor that is bonded or reacting on an insulator's layer, that shift instead comes from fits of ours to how tightly its structure is held, made on about 4,000 calculated states. With each face left out in turn, they miss those states' thermal part by 5% on average (about threefold in a rate at 250 °C). They're less sure in the most crowded states, and at a top that is no saddle. Every site is taken to cover 0.2 nm², to match the calculated one, to ignore its neighbours and to trap each molecule that strikes it while it's empty. Desorption follows from that by detailed balance. “At once” marks a constant over kT/h, about 10¹³ s⁻¹, where this theory fails and no spread is given. A reaction's rate is how fast an unreacted site is converted for good, if that were its only reaction. A product can fall back until its by-product leaves, or until a further step uses it up, which is assumed to take a second. Only the time that a site spends unreacted is counted, so a rate can exceed that step's. A reaction with no barrier, whose product lies below the bound molecule, is taken straight from the gas, with no wait as that molecule, so its rate is an upper limit. A layer's group that leaves as a molecule counts as lost only once it's in the gas. The rate includes the wait for a molecule, so it can't exceed the collisions, and methods that all reach that limit may still differ on the barrier. Tunnelling, other conformers and a weakly bound molecule's free gliding are left out, so the spread isn't the whole error. These are single steps on an ideal face, and not rates of growth.", "celsius": [150, 250, 350], "pressures_Pa": {"precursor": 10, "inhibitor": 100, "co-reactant": 100}}, "surfaces": {"oxidised Mo": {"is": "amorphous MoO₃ with 4.1 OH per nm² (a model of molybdenum's native oxide)", "note": "This is one patch of 1.5 nm² of one glass, whose sites differ from each other and from other patches'. It has a hollow about 5 Å deep. All of its Mo is Mo(VI), where a real native oxide has lower oxides and the metal beneath it, which can take or give electrons.", "slab's_band_edges_from_the_vacuum_eV": {"r²SCAN+rVV10": {"highest_filled": -8.36, "lowest_empty": -6.07}, "HSE06-D3(BJ)": {"highest_filled": -9.15, "lowest_empty": -5.84}}}, "SiOCH": {"is": "methylated amorphous SiO₂ (a model of SiOCH), with 2.8 Si–CH₃ and 1.4 OH per nm²", "note": "This is one patch of 1.5 nm² of one glass, whose sites differ from each other and from other patches'. It has strained small rings, and hollows about 5 Å deep. Its methyls are all on top, where a real low-k film also has them inside, and often pores.", "slab's_band_edges_from_the_vacuum_eV": {"r²SCAN+rVV10": {"highest_filled": -7.73, "lowest_empty": -1.43}, "HSE06-D3(BJ)": {"highest_filled": -8.57, "lowest_empty": -1.24}}}}, "precursor_on_the_clean_surfaces": {"oxidised Mo": {"cell": "1.46 nm², 105 atoms before the gas, 1×1 k-points and 540 eV", "doubts": ["Some of these results are doubtful; see the notes after them."], "whole_molecule": {"held_by": "1 hydrogen bond between its O and the face's H", "shortest_distances_Å": {"its O to the face's H": 2.04}, "bader_charge_of_the_bound_molecule_e": 0.03, "binding_energy_eV": {"r²SCAN+rVV10": -0.77, "rev-vdW-DF2": -0.65, "optB88-vdW": -0.91, "HSE06-D3(BJ)": -0.72, "spread": "0.26 eV (34%)"}, "vibrations": "calculated", "desorption": {"log10_prefactor_per_second_at_250_C": 17.3, "log10_rate_constant_per_second": {"r²SCAN+rVV10": [9.4, 10.9, 11.9], "rev-vdW-DF2": [10.8, 12.0, 12.9], "optB88-vdW": [7.7, 9.6, 10.8], "HSE06-D3(BJ)": [10.0, 11.4, 12.4], "spread": [3.1, 2.4, 2.1]}}}, "fastest_reaction_by_r²SCAN+rVV10_at_250_C": {"equation": "O–H* + Ru(tmm)(CO)₃ → O–Ru(CO)₃(tmm·H)*", "doubts": ["Some of these results are doubtful; see the notes after them."], "sort": "addition of the face's O–H to its tmm ligand and its Ru", "lengths_at_its_top_Å": {"O–H, parting": 1.34, "H–C, forming": 1.38, "Ru–O, forming": 3.14}, "bader_charge_of_the_gas's_atoms_at_its_end_e": 0.81, "barrier_eV": {"r²SCAN+rVV10": 0.82, "rev-vdW-DF2": 0.84, "optB88-vdW": 0.91, "HSE06-D3(BJ)": 0.7, "spread": "0.21 eV (26%)"}, "top_eV": {"r²SCAN+rVV10": 0.05, "rev-vdW-DF2": 0.18, "optB88-vdW": 0.0, "HSE06-D3(BJ)": -0.02, "ωB97M-V": 0.07, "spread": "0.20 eV"}, "reaction_energy_eV": {"r²SCAN+rVV10": -1.53, "rev-vdW-DF2": -1.27, "optB88-vdW": -1.55, "HSE06-D3(BJ)": -1.53, "ωB97M-V": -1.63, "spread": "0.36 eV (24%)"}, "vibrations": "calculated", "log10_prefactor_per_second_at_250_C": 12.9, "notes_on_the_results": {"doubts": ["Its reaction energy is that of a lower form of the product, to which no way was calculated."]}}, "log10_rate_of_the_fastest_reaction_per_site_per_second": {"r²SCAN+rVV10": [-1.0, -1.0, -2.3], "rev-vdW-DF2": [-2.5, -2.8, -4.4], "optB88-vdW": [-0.3, -0.5, -2.2], "HSE06-D3(BJ)": [-0.2, -0.5, -2.3], "spread": [2.3, 2.3, 2.2]}, "other_reactions": [{"equation": "Ru(tmm)(CO)₃ → C₇H₅O₃Ru* + H*, by C–H scission", "r²SCAN+rVV10": {"reaction_energy_eV": -1.22}, "notes_on_the_results": {"doubts": ["No path was found."]}}, {"equation": "Ru(tmm)(CO)₃ → Ru(tmm)(CO)₂* + CO", "doubts": ["Its top is the highest structure on the lowest way through all that DFT's search calculated, and may be no true saddle."], "r²SCAN+rVV10": {"reaction_energy_with_the_by_product_in_the_gas_eV": 0.41}}], "notes_on_the_results": {"doubts": ["D3's coefficients for Mo switch near these structures, by a step of about 0.18 eV for each such atom, so HSE06-D3(BJ)'s values are less sure."]}}, "SiOCH": {"cell": "1.45 nm², 109 atoms before the gas, 1×1 k-points and 540 eV", "whole_molecule": {"held_by": "1 hydrogen bond between its O and the face's H", "shortest_distances_Å": {"its O to the face's H": 2.1}, "bader_charge_of_the_bound_molecule_e": 0.0, "binding_energy_eV": {"r²SCAN+rVV10": -0.62, "rev-vdW-DF2": -0.55, "optB88-vdW": -0.78, "HSE06-D3(BJ)": -0.7, "ωB97M-V": -0.64, "spread": "0.23 eV (37%)"}, "vibrations": "calculated", "desorption": {"log10_prefactor_per_second_at_250_C": 17.4, "log10_rate_constant_per_second": {"r²SCAN+rVV10": [11.4, 12.6, "at once"], "rev-vdW-DF2": [12.3, "at once", "at once"], "optB88-vdW": [9.5, 11.0, 12.0], "HSE06-D3(BJ)": [10.5, 11.8, 12.7], "ωB97M-V": [11.2, 12.4, "at once"], "spread": [2.8, null, null]}}}, "fastest_reaction_by_r²SCAN+rVV10_at_250_C": {"equation": "O–H* + Ru(tmm)(CO)₃ → O–Ru(CO)₃(tmm·H)*", "doubts": ["Some of these results are doubtful; see the notes after them."], "sort": "addition of the face's O–H to its tmm ligand and its Ru", "lengths_at_its_top_Å": {"O–H, parting": 0.99, "H–C, forming": 1.87, "Ru–O, forming": 2.7}, "bader_charge_of_the_gas's_atoms_at_its_end_e": 0.73, "barrier_eV": {"r²SCAN+rVV10": 1.07, "rev-vdW-DF2": 1.01, "optB88-vdW": 1.0, "HSE06-D3(BJ)": 1.14, "ωB97M-V": 1.27, "spread": "0.27 eV (25%)"}, "top_eV": {"r²SCAN+rVV10": 0.46, "rev-vdW-DF2": 0.47, "optB88-vdW": 0.22, "HSE06-D3(BJ)": 0.44, "ωB97M-V": 0.63, "spread": "0.41 eV (89%)"}, "reaction_energy_eV": {"r²SCAN+rVV10": -0.94, "rev-vdW-DF2": -0.77, "optB88-vdW": -1.09, "HSE06-D3(BJ)": -0.95, "ωB97M-V": -1.05, "spread": "0.32 eV (34%)"}, "vibrations": "calculated", "log10_prefactor_per_second_at_250_C": 13.0, "notes_on_the_results": {"doubts": ["By r²SCAN+rVV10 at 250 °C its product mostly falls back, so its rate rests on the assumed further step, and would be higher if that is quicker.", "Its saddle is very loose, or another motion's.", "Its reaction energy is that of a lower form of the product, to which no way was calculated."]}}, "log10_rate_of_the_fastest_reaction_per_site_per_second": {"r²SCAN+rVV10": [-6.7, -6.1, -7.2], "rev-vdW-DF2": [-6.9, -7.6, -8.6], "optB88-vdW": [-4.0, -4.6, -6.1], "HSE06-D3(BJ)": [-6.5, -6.0, -7.2], "ωB97M-V": [-8.8, -7.3, -6.6], "spread": [4.8, 3.0, 2.5]}, "other_reactions": [{"equation": "Ru(tmm)(CO)₃ → Ru(tmm)(CO)₂* + CO", "r²SCAN+rVV10": {"reaction_energy_with_the_by_product_in_the_gas_eV": 1.17}}]}}, "inhibitor_on_the_clean_surfaces": {"oxidised Mo": {"cell": "1.46 nm², 105 atoms before the gas, 1×1 k-points and 540 eV", "doubts": ["Some of these results are doubtful; see the notes after them."], "whole_molecule": {"held_by": "its charge, as an ion, with no bond or hydrogen bond, going by distances", "shortest_distances_Å": {"its H to the face's O": 2.29}, "its_most_stretched_bond": "Si–N, by 3%", "bader_charge_of_the_bound_molecule_e": 0.96, "binding_energy_eV": {"r²SCAN+rVV10": -1.33, "rev-vdW-DF2": -1.08, "optB88-vdW": -1.41, "HSE06-D3(BJ)": -1.41, "spread": "0.33 eV (25%)"}, "vibrations": "calculated", "desorption": {"log10_prefactor_per_second_at_250_C": 17.6, "log10_rate_constant_per_second": {"r²SCAN+rVV10": [3.1, 5.9, 7.8], "rev-vdW-DF2": [6.1, 8.3, 9.8], "optB88-vdW": [2.2, 5.1, 7.1], "HSE06-D3(BJ)": [2.2, 5.2, 7.2], "spread": [3.9, 3.2, 2.7]}}}, "fastest_reaction_by_r²SCAN+rVV10_at_250_C": {"equation": "SiMe₂(NMe₂)₂ → SiC₆H₁₈N₂(H)*, with what it took from the face in brackets", "doubts": ["Some of these results are doubtful; see the notes after them."], "sort": "a reaction in which the face's O–H bond parts", "bader_charge_of_the_gas's_atoms_at_its_end_e": 0.42, "reaction_energy_eV": {"r²SCAN+rVV10": -1.71, "rev-vdW-DF2": -1.62, "optB88-vdW": -1.83, "HSE06-D3(BJ)": -1.71, "ωB97M-V": -1.52, "spread": "0.31 eV (18%)"}, "vibrations": "calculated", "notes_on_the_results": {"doubts": ["No barrier was found on the path to its product. By r²SCAN+rVV10 at 250 °C its product mostly falls back, so its rate rests on the assumed further step, and would be higher if that is quicker."]}}, "log10_rate_of_the_fastest_reaction_per_site_per_second": {"r²SCAN+rVV10": [4.6, 1.2, -1.2], "rev-vdW-DF2": [3.7, 0.4, -1.9], "optB88-vdW": [5.3, 2.3, -0.2], "HSE06-D3(BJ)": [4.7, 1.2, -1.2], "spread": [1.6, 1.9, 1.7]}, "other_reactions": [{"equation": "O–H* + SiMe₂(NMe₂)₂ → O–SiMe₂(NMe₂)* + HNMe₂", "notes_on_the_results": {"doubts": ["No path was found."]}}, {"equation": "SiMe₂(NMe₂)₂ → SiMe₂(NMe₂)* + NMe₂*", "r²SCAN+rVV10": {"reaction_energy_eV": -1.52}}], "notes_on_the_results": {"doubts": ["In r²SCAN+rVV10 both the bound molecule and the face have gained spin, so an electron has probably moved between them, and the binding includes that.", "The bound molecule is an ion, with a Bader charge of +1.0 e and no bond to the face.", "D3's coefficients for Mo switch near these structures, by a step of about 0.17 eV for each such atom, so HSE06-D3(BJ)'s values are less sure."]}}, "SiOCH": {"cell": "1.45 nm², 109 atoms before the gas, 1×1 k-points and 540 eV", "whole_molecule": {"held_by": "1 hydrogen bond between its N and the face's H", "shortest_distances_Å": {"its N to the face's H": 1.6}, "bader_charge_of_the_bound_molecule_e": 0.1, "binding_energy_eV": {"r²SCAN+rVV10": -0.92, "rev-vdW-DF2": -0.86, "optB88-vdW": -1.1, "HSE06-D3(BJ)": -0.95, "ωB97M-V": -0.9, "spread": "0.24 eV (26%)"}, "vibrations": "calculated", "desorption": {"log10_prefactor_per_second_at_250_C": 18.3, "log10_rate_constant_per_second": {"r²SCAN+rVV10": [8.5, 10.4, 11.6], "rev-vdW-DF2": [9.1, 10.8, 12.0], "optB88-vdW": [6.3, 8.6, 10.1], "HSE06-D3(BJ)": [8.0, 10.0, 11.3], "ωB97M-V": [8.6, 10.5, 11.7], "spread": [2.8, 2.2, 1.9]}}}, "fastest_reaction_by_r²SCAN+rVV10_at_250_C": {"equation": "O–H* + SiMe₂(NMe₂)₂ → O–SiMe₂(NMe₂)* + HNMe₂", "sort": "exchange of its NMe₂ with the face's O–H", "lengths_at_its_top_Å": {"O–H, parting": 1.72, "H–N, forming": 1.04, "Si–O, forming": 2.26}, "barrier_eV": {"r²SCAN+rVV10": 0.56, "rev-vdW-DF2": 0.56, "optB88-vdW": 0.52, "HSE06-D3(BJ)": 0.6, "ωB97M-V": 0.48, "spread": "0.12 eV (21%)"}, "top_eV": {"r²SCAN+rVV10": -0.36, "rev-vdW-DF2": -0.31, "optB88-vdW": -0.58, "HSE06-D3(BJ)": -0.35, "ωB97M-V": -0.42, "spread": "0.27 eV (75%)"}, "desorption_barrier_of_the_by_product_eV": {"r²SCAN+rVV10": 0.42, "rev-vdW-DF2": 0.39, "optB88-vdW": 0.57, "HSE06-D3(BJ)": 0.47, "ωB97M-V": 0.46, "spread": "0.18 eV (43%)"}, "vibrations": "calculated", "log10_prefactor_per_second_at_250_C": 11.1}, "log10_rate_of_the_fastest_reaction_per_site_per_second": {"r²SCAN+rVV10": [0.3, -0.2, -0.5], "rev-vdW-DF2": [-0.3, -0.6, -0.9], "optB88-vdW": [2.9, 2.0, 1.3], "HSE06-D3(BJ)": [0.3, -0.2, -0.5], "ωB97M-V": [1.1, 0.5, 0.1], "spread": [3.2, 2.6, 2.2]}}}, "inhibitor_layers": {"oxidised Mo": {"form": "a layer of SiC₄H₁₂N from SiMe₂(NMe₂)₂, held by Si–O bonds, in place of some of the face's H (SiMe₂(NMe₂)₂ + H* → SiC₄H₁₂N* + C₂H₇N)", "doubts": ["Some of these results are doubtful; see the notes after them."], "molecules_in_the_cell": 3, "molecules_per_nm2": 2.0, "height_Å": 3.6, "bonds_to_the_face": {"Si–O": {"for_each_molecule": 1.0, "mean_Å": 1.69}}, "share_of_the_face_hidden_from_above": 0.78, "widest_opening_from_above_Å": 3.0, "widest_opening_with_one_missing_Å": 5.5, "face's_protons_left_in_the_cell": {"O–H": 3}, "energy_of_adding_the_first_eV": {"r²SCAN+rVV10": -1.38, "rev-vdW-DF2": -1.3, "optB88-vdW": -1.52, "HSE06-D3(BJ)": -1.3, "spread": "0.22 eV (16%)"}, "loss_by_heat": {"equation": "C₄H₁₂NOSi* + H* → C₄H₁₃NOSi", "doubts": ["Some of these results are doubtful; see the notes after them."], "top_eV": {"r²SCAN+rVV10": 1.64, "rev-vdW-DF2": 1.58, "optB88-vdW": 1.6, "HSE06-D3(BJ)": 1.8, "spread": "0.22 eV (13%)"}, "reaction_energy_with_the_by_product_in_the_gas_eV": {"r²SCAN+rVV10": 2.06, "rev-vdW-DF2": 1.9, "optB88-vdW": 2.2, "HSE06-D3(BJ)": 2.02, "spread": "0.30 eV (15%)"}, "vibrations": "calculated", "log10_rate_per_molecule_per_second": {"r²SCAN+rVV10": [-5.4, -1.7, 0.7], "rev-vdW-DF2": [-4.6, -1.2, 1.2], "optB88-vdW": [-6.5, -1.8, 0.9], "HSE06-D3(BJ)": [-7.2, -3.3, -0.6], "spread": [2.6, 2.1, 1.8]}, "notes_on_the_results": {"doubts": ["D3's coefficients for Mo switch near these structures, by a step of about 0.17 eV for each such atom, so HSE06-D3(BJ)'s values are less sure.", "The layer is crowded, in that its weakest molecule gains 0.3 eV less than a lone one in r²SCAN+rVV10. Any one molecule's loss can relieve that, so a fast loss may only thin the layer."]}}, "loss_by_H₂": {"equation": "C₄H₁₂NSi* + H₂ → C₄H₁₃NSi + H*", "doubts": ["An estimate of a top's vibrations is raised by 0.15 eV at 500 K, which is the median excess of the calculated ones in like losses.", "Some of these results are doubtful; see the notes after them."], "top_eV": {"r²SCAN+rVV10": 1.55, "rev-vdW-DF2": 1.55, "optB88-vdW": 1.57, "HSE06-D3(BJ)": 1.67, "spread": "0.12 eV (8%)"}, "reaction_energy_with_the_by_product_in_the_gas_eV": {"r²SCAN+rVV10": 1.83, "rev-vdW-DF2": 1.71, "optB88-vdW": 2.0, "HSE06-D3(BJ)": 1.84, "spread": "0.29 eV (16%)"}, "vibrations": "calculated and estimated", "log10_rate_per_molecule_per_second": {"r²SCAN+rVV10": [-16.8, -12.9, -10.3], "rev-vdW-DF2": [-16.8, -12.9, -10.3], "optB88-vdW": [-16.9, -13.1, -10.4], "HSE06-D3(BJ)": [-18.1, -14.0, -11.2], "spread": [1.3, 1.1, 0.9]}, "notes_on_the_results": {"doubts": ["A constrained structure stands in for its transition state, so its rate is rough.", "D3's coefficients for Mo switch near these structures, by a step of about 0.17 eV for each such atom, so HSE06-D3(BJ)'s values are less sure.", "The layer is crowded, in that its weakest molecule gains 0.3 eV less than a lone one in r²SCAN+rVV10. Any one molecule's loss can relieve that, so a fast loss may only thin the layer."]}}, "notes_on_the_results": {"doubts": ["No path was found to this form, so the layer may not form.", "D3's coefficients for Mo switch near these structures, by a step of about 0.17 eV for each such atom, so HSE06-D3(BJ)'s values are less sure."]}}, "SiOCH": {"form": "a layer of SiC₄H₁₂N from SiMe₂(NMe₂)₂, held by Si–O bonds, in place of some of the face's H (SiMe₂(NMe₂)₂ + H* → SiC₄H₁₂N* + C₂H₇N)", "doubts": ["Some of these results are doubtful; see the notes after them."], "molecules_in_the_cell": 1, "molecules_per_nm2": 0.7, "height_Å": 3.2, "bonds_to_the_face": {"Si–O": {"for_each_molecule": 1.0, "mean_Å": 1.64}}, "share_of_the_face_hidden_from_above": 0.26, "widest_opening_from_above_Å": 9.1, "face's_protons_left_in_the_cell": {"O–H": 1}, "energy_of_adding_the_first_eV": {"r²SCAN+rVV10": -1.12, "rev-vdW-DF2": -1.04, "optB88-vdW": -1.25, "HSE06-D3(BJ)": -1.21, "ωB97M-V": -1.17, "spread": "0.21 eV (19%)"}, "loss_by_H₂": {"equation": "C₄H₁₂NSi* + H₂ → C₄H₁₃NSi + H*", "top_eV": {"r²SCAN+rVV10": 2.5, "rev-vdW-DF2": 2.39, "optB88-vdW": 2.48, "HSE06-D3(BJ)": 2.52, "ωB97M-V": 2.64, "spread": "0.25 eV (10%)"}, "reaction_energy_with_the_by_product_in_the_gas_eV": {"r²SCAN+rVV10": 1.63, "rev-vdW-DF2": 1.53, "optB88-vdW": 1.8, "HSE06-D3(BJ)": 1.63, "ωB97M-V": 1.66, "spread": "0.27 eV (17%)"}, "vibrations": "calculated", "log10_rate_per_molecule_per_second": {"r²SCAN+rVV10": [-27.3, -21.5, -17.5], "rev-vdW-DF2": [-25.9, -20.4, -16.6], "optB88-vdW": [-27.0, -21.2, -17.3], "HSE06-D3(BJ)": [-27.5, -21.6, -17.6], "ωB97M-V": [-28.9, -22.8, -18.6], "spread": [3.0, 2.4, 2.0]}}, "notes_on_the_results": {"doubts": ["The layer that we call full hides 26% of the face, not counting the face's own groups, and has an opening 9.1 Å wide. One more molecule can be added, and only our criterion on its energy stops the layer there."]}}}, "precursor_on_a_full_layer": {"oxidised Mo": {"note": "These take the layer as given, though r²SCAN+rVV10 doesn't show it to stay at 150 or 250 or 350 °C.", "cell": "1.46 nm², with 156 atoms in the slab and its layer, 1×1 k-points and a cutoff of 540 eV", "doubts": ["Some of these results are doubtful; see the notes after them."], "not_searched": ["The clean face's reaction Ru(tmm)(CO)₃ → C₇H₅O₃Ru* + H*, by C–H scission wasn't searched here."], "whole_molecule": {"held_by": "no bond or hydrogen bond, going by distances", "shortest_distances_Å": {"its H to the face's O": 2.41}, "height_of_its_Ru_above_the_undisturbed_layer's_highest_heavy_atom_Å": 0.9, "bader_charge_of_the_bound_molecule_e": 0.0, "binding_energy_eV": {"r²SCAN+rVV10": -0.56, "rev-vdW-DF2": -0.44, "optB88-vdW": -0.76, "HSE06-D3(BJ)": -0.54, "spread": "0.32 eV (57%)"}, "vibrations": "estimated", "desorption": {"log10_rate_constant_per_second": {"r²SCAN+rVV10": [12.2, "at once", "at once"], "rev-vdW-DF2": ["at once", "at once", "at once"], "optB88-vdW": [9.9, 11.4, 12.3], "HSE06-D3(BJ)": [12.4, "at once", "at once"]}}}, "fastest_reaction_by_r²SCAN+rVV10_at_250_C": {"equation": "[C₄H₁₂NSi]* + Ru(tmm)(CO)₃ → [C₄H₁₂NSi]Ru(tmm)(CO)₂* + CO, where the inhibitor's group is in square brackets", "doubts": ["Some of these results are doubtful; see the notes after them."], "sort": "an attack at a lone pair of the inhibitor's N", "lengths_at_its_top_Å": {"Ru–C, parting": 2.73, "Ru–N, forming": 2.95}, "barrier_eV": {"r²SCAN+rVV10": 1.81, "rev-vdW-DF2": 1.71, "optB88-vdW": 1.75, "HSE06-D3(BJ)": 1.82, "spread": "0.11 eV (6%)"}, "top_eV": {"r²SCAN+rVV10": 1.25, "rev-vdW-DF2": 1.27, "optB88-vdW": 0.99, "HSE06-D3(BJ)": 1.28, "spread": "0.29 eV (23%)"}, "reaction_energy_with_the_by_product_in_the_gas_eV": {"r²SCAN+rVV10": 0.66, "rev-vdW-DF2": 0.68, "optB88-vdW": 0.49, "HSE06-D3(BJ)": 0.62, "spread": "0.19 eV (29%)"}, "desorption_barrier_of_the_by_product_eV": {"r²SCAN+rVV10": 0.2, "rev-vdW-DF2": 0.19, "optB88-vdW": 0.24, "HSE06-D3(BJ)": 0.19, "spread": "0.05 eV (25%)"}, "vibrations": "estimated", "log10_prefactor_per_second_at_250_C": 13.0, "notes_on_the_results": {"doubts": ["Its saddle wasn't followed down to the reactants and the products."]}}, "log10_rate_of_the_fastest_reaction_per_site_per_second": {"r²SCAN+rVV10": [-13.8, -13.2, -11.2], "rev-vdW-DF2": [-16.4, -11.4], "optB88-vdW": [-11.5, -10.8, -9.1], "HSE06-D3(BJ)": [-16.5, -13.6, -11.5]}, "notes_on_the_results": {"doubts": ["D3's coefficients for Mo switch near these structures, by a step of about 0.17 eV for each such atom, so HSE06-D3(BJ)'s values are less sure."]}}, "SiOCH": {"cell": "1.45 nm², with 126 atoms in the slab and its layer, 1×1 k-points and a cutoff of 540 eV", "whole_molecule": {"held_by": "no bond or hydrogen bond, going by distances", "shortest_distances_Å": {"its H to the face's Si": 2.91}, "height_of_its_Ru_above_the_undisturbed_layer's_highest_heavy_atom_Å": -0.1, "bader_charge_of_the_bound_molecule_e": -0.01, "binding_energy_eV": {"r²SCAN+rVV10": -0.59, "rev-vdW-DF2": -0.53, "optB88-vdW": -0.8, "HSE06-D3(BJ)": -0.67, "ωB97M-V": -0.62, "spread": "0.27 eV (46%)"}, "vibrations": "estimated", "desorption": {"log10_prefactor_per_second_at_250_C": 17.6, "log10_rate_constant_per_second": {"r²SCAN+rVV10": [11.8, 13.0, "at once"], "rev-vdW-DF2": [12.5, "at once", "at once"], "optB88-vdW": [9.3, 10.9, 12.0], "HSE06-D3(BJ)": [10.9, 12.2, 13.0], "ωB97M-V": [11.4, 12.6, "at once"], "spread": [3.2, null, null]}}}, "fastest_reaction_by_r²SCAN+rVV10_at_250_C": {"equation": "O–H* + Ru(tmm)(CO)₃ → O–Ru(CO)₃(tmm·H)*", "doubts": ["Some of these results are doubtful; see the notes after them."], "sort": "addition of the face's O–H to its tmm ligand and its Ru", "lengths_at_its_top_Å": {"O–H, parting": 1.13, "H–C, forming": 1.52, "Ru–O, forming": 2.19}, "barrier_eV": {"r²SCAN+rVV10": 1.3, "rev-vdW-DF2": 1.31, "optB88-vdW": 1.26, "HSE06-D3(BJ)": 1.44, "ωB97M-V": 1.46, "spread": "0.20 eV (15%)"}, "top_eV": {"r²SCAN+rVV10": 0.71, "rev-vdW-DF2": 0.77, "optB88-vdW": 0.46, "HSE06-D3(BJ)": 0.77, "ωB97M-V": 0.84, "spread": "0.38 eV (54%)"}, "vibrations": "estimated", "log10_prefactor_per_second_at_250_C": 12.4, "notes_on_the_results": {"doubts": ["By r²SCAN+rVV10 at 250 °C its product mostly falls back, so its rate rests on the assumed further step, and would be higher if that is quicker.", "Its saddle wasn't followed down to the reactants and the products.", "Its product is a lower form that another search met, perhaps at another place, and no path to that form was searched."]}}, "log10_rate_of_the_fastest_reaction_per_site_per_second": {"rev-vdW-DF2": [-14.9, -14.7, -12.6], "optB88-vdW": [-10.2, -10.9, -10.5], "HSE06-D3(BJ)": [-13.8, -13.8, -12.5], "ωB97M-V": [-11.9, -12.2, -11.0]}, "other_reactions": [{"equation": "[C₄H₁₂NSi]* + Ru(tmm)(CO)₃ → [C₄H₁₂NSi]Ru(tmm)(CO)₂* + CO, where the inhibitor's group is in square brackets", "doubts": ["Some of these results are doubtful; see the notes after them."], "r²SCAN+rVV10": {"reaction_energy_with_the_by_product_in_the_gas_eV": 0.77}, "notes_on_the_results": {"doubts": ["Its saddle wasn't followed down to the reactants and the products."]}}]}}, "precursor_on_a_layer_with_one_molecule_missing": {"oxidised Mo": {"note": "These take the layer as given, though r²SCAN+rVV10 doesn't show it to stay at 150 or 250 or 350 °C.", "cell": "1.46 nm², with 139 atoms in the slab and its layer, 1×1 k-points and a cutoff of 540 eV", "doubts": ["Some of these results are doubtful; see the notes after them."], "not_searched": ["The clean face's reaction Ru(tmm)(CO)₃ → C₇H₅O₃Ru* + H*, by C–H scission wasn't searched here."], "whole_molecule": {"held_by": "no bond or hydrogen bond, going by distances", "shortest_distances_Å": {"its C to the face's O": 3.03}, "height_of_its_Ru_above_the_undisturbed_layer's_highest_heavy_atom_Å": -1.5, "bader_charge_of_the_bound_molecule_e": 0.0, "binding_energy_eV": {"r²SCAN+rVV10": -0.87, "rev-vdW-DF2": -0.77, "optB88-vdW": -1.15, "HSE06-D3(BJ)": -0.97, "spread": "0.38 eV (44%)"}, "vibrations": "estimated", "desorption": {"log10_prefactor_per_second_at_250_C": 17.6, "log10_rate_constant_per_second": {"r²SCAN+rVV10": [8.6, 10.3, 11.5], "rev-vdW-DF2": [9.7, 11.2, 12.2], "optB88-vdW": [5.2, 7.6, 9.1], "HSE06-D3(BJ)": [7.3, 9.3, 10.6], "spread": [4.5, 3.6, 3.1]}}}, "fastest_reaction_by_r²SCAN+rVV10_at_250_C": {"equation": "O–H* + Ru(tmm)(CO)₃ → O–Ru(CO)₃(tmm·H)*", "doubts": ["Some of these results are doubtful; see the notes after them."], "sort": "addition of the face's O–H to its tmm ligand and its Ru", "lengths_at_its_top_Å": {"O–H, parting": 1.34, "H–C, forming": 1.36, "Ru–O, forming": 3.78}, "barrier_eV": {"r²SCAN+rVV10": 1.36, "rev-vdW-DF2": 1.4, "optB88-vdW": 1.41, "HSE06-D3(BJ)": 1.42, "spread": "0.06 eV (4%)"}, "top_eV": {"r²SCAN+rVV10": 0.49, "rev-vdW-DF2": 0.63, "optB88-vdW": 0.26, "HSE06-D3(BJ)": 0.45, "spread": "0.37 eV (76%)"}, "reaction_energy_eV": {"r²SCAN+rVV10": -1.39, "rev-vdW-DF2": -1.14, "optB88-vdW": -1.58, "HSE06-D3(BJ)": -1.24, "spread": "0.44 eV (32%)"}, "vibrations": "calculated and estimated", "log10_prefactor_per_second_at_250_C": 12.2, "notes_on_the_results": {"doubts": ["Its saddle wasn't followed down to the reactants and the products.", "Other bonds changed too, or an inhibitor was pushed up, and the energies include that."]}}, "log10_rate_of_the_fastest_reaction_per_site_per_second": {"r²SCAN+rVV10": [-7.0, -5.9, -5.2], "rev-vdW-DF2": [-8.6, -7.2, -6.3], "optB88-vdW": [-4.2, -3.6, -3.3], "HSE06-D3(BJ)": [-6.4, -5.5, -4.9], "spread": [4.4, 3.6, 3.0]}, "other_reactions": [{"equation": "Ru(tmm)(CO)₃ → Ru(tmm)(CO)₂* + CO", "doubts": ["Some of these results are doubtful; see the notes after them."], "r²SCAN+rVV10": {"reaction_energy_with_the_by_product_in_the_gas_eV": 0.73}, "notes_on_the_results": {"doubts": ["Its saddle wasn't followed down to the reactants and the products."]}}], "notes_on_the_results": {"doubts": ["The search met a form of the layer that lies 0.23 eV below the one that it was given, and its energies count from that.", "D3's coefficients for Mo switch near these structures, by a step of about 0.17 eV for each such atom, so HSE06-D3(BJ)'s values are less sure."]}}, "SiOCH": "The cell holds one molecule, so this is the clean surface."}, "comparison": {"about": "These are calculated steps on ideal slabs, and no forecast of whether or where a film grows, even where the methods agree. A rule that we built on such steps called 22 of 50 published cases of selective deposition rightly (44%), where always saying “no selectivity” gets 25. What follows comes from the same states as the rates above. The precursor's uptake is how often an empty site gains it for at least a second. Where the bound molecule stays that long, every collision is assumed to count, less any that a calculated saddle before that state turns back. Otherwise it's the collisions times the chance of its likeliest reaction that leaves its central atom there. It has a range where a product can fall back or carry that atom off, or where the whole molecule, if it ignored its neighbours, would fill most sites but leaves within a second, as the further step that uses that state up takes a second or no time. Where r²SCAN+rVV10 has a by-product leave within that second, its calculated exit is the further step, and gives no range. By our own criterion the inhibitor stays where a lone molecule takes the layer's form within 100 s at 100 Pa, and then can't return to the gas within a second. A form that loses an H to a metal, or an acidic one to a bare metallic nitride's N or a metal's adsorbed O (whose hop to the metal is assumed), stays instead unless it's over 0.2 eV uphill in free energy, with that H adsorbed or gone as H₂ at 0.1 Pa, and always where we lack the H's energy. The layer is then taken to be complete, unless heat removes one of its molecules, or takes one over the top of a scission on a metal (other than a β hydrogen's), within a second, which may only thin it, and the precursor then has no rate. Nor has it where a form that wouldn't last crosses such a top, or loses one of two fragments other than H, sooner than it returns to the gas. Otherwise, where no form stays the surface is taken to be clean, though a few molecules may still break there, and where only another form does, whose layer wasn't calculated, the precursor has no rate. A layer is full by our own cut-off on what a further molecule gains, and a missing molecule's site is as it was before the inhibitor came. Further bonds, cross-links and reactions of a molecule's leftover ligands are left out, and only a few sorts of loss were searched. A form that has given off a by-product is assumed not to return, though on a hydroxylated oxide it might, by taking a neighbouring OH's proton.", "the_inhibitor's_fate": {"SiOCH": {"note": "These leave out its decomposition, which has no calculated rate.", "r²SCAN+rVV10": ["stays", "stays", "stays"], "rev-vdW-DF2": ["stays", "stays", "stays"], "optB88-vdW": ["stays", "stays", "stays"], "HSE06-D3(BJ)": ["stays", "stays", "stays"], "ωB97M-V": ["stays", "stays", "stays"]}}, "log10_of_the_precursor's_uptake_on_oxidised Mo_over_that_on_SiOCH": {"without the inhibitor": {"r²SCAN+rVV10": [5.8, 5.1, "2.4 to 6.5"], "rev-vdW-DF2": [4.4, "2.9 to 4.8", "0.4 to 6.7"], "optB88-vdW": [3.6, "2.8 to 4.1", "0.7 to 5.7"], "HSE06-D3(BJ)": [6.3, 5.5, "2.3 to 6.9"], "spread": [2.7, 2.7, 2.0]}}, "at_250_C": {"the inhibitor": "By r²SCAN+rVV10, on oxidised Mo the inhibitor has no known fate, and on SiOCH it stays. On SiOCH one more molecule would still lower the free energy, by about 0.5 eV, so a real layer may be denser, and may block better. On SiOCH the layer that we call full hides only 26% of the face, not counting any groups of the face's own. On SiOCH each of its molecules keeps a reactive group on its Si, whose further reactions are left out. On SiOCH no rate is given for the layer's loss by heat.", "without the inhibitor": "By r²SCAN+rVV10, on oxidised Mo the precursor is taken up by reacting (O–H* + Ru(tmm)(CO)₃ → O–Ru(CO)₃(tmm·H)*), at about 10^-1 s⁻¹. On oxidised Mo a reaction whose path wasn't found could be faster. On SiOCH the precursor is taken up by reacting (O–H* + Ru(tmm)(CO)₃ → O–Ru(CO)₃(tmm·H)*), at about 10^-6 s⁻¹. On SiOCH that reaction may have an easier way than the one that is given, so the rate may be too low. Its calculated uptake is at least tenfold faster on oxidised Mo by all 4 methods."}}}